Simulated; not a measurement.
{"formula": "CsTlCoBr4", "space_group": "P2_1/m", "property": "magnetic ordering temperature, exchange couplings and magnons", "method": {"name": "r²SCAN+U+rVV10 (U = 2.3 eV on Co) fit to collinear orders' energies, with a classical Monte Carlo", "program": "The DFT code and UppASD 6.0.2", "known_error": "On oxides and fluorides with a U it was mostly too low, and came within a quarter of the measured ordering temperature for 7 of 9 in our first test but only 1 of 11 in a second, where it gave 0.1 to 2 times the measured one, and it was far too high for a ferromagnetic iodide."}, "notes": ["These values belong to the calculated collinear order, which may well not be the real one, and another order would have others.", "The couplings are from the energies of collinear orders, with the relaxed crystal held. 15 runs were made, in cells of up to 28 atoms. The k-meshes have 12 to 24 points.", "The model leaves out anisotropy, which can hold a collinear order against a small gain.", "The Curie–Weiss temperature is much rougher than an ordering temperature, and can have the wrong sign where couplings compete.", "A coupling's neighbours are the number of such pairs that an atom of its first site has, on average.", "With the same couplings, quantum spins S would have mean-field and Curie–Weiss temperatures (S + 1)/S times as large as these classical ones.", "With a U the couplings and magnons may still be too strong. Classical spins order too low, which can hide that in the temperature.", "The values leave out spin–orbit coupling.", "The remaining notes are on the crystal's structure and ground state.", "In our tests on five chlorides and bromides, the gap in r²SCAN with a U was up to 1.5 eV too narrow.", "r²SCAN+U+rVV10 can choose the wrong magnetic order, or give one to a crystal that really has none."], "caution": "Some of these results are doubtful; see the notes after them.", "values": {"neel_temperature_K": null, "mean_field_temperature_K": null, "curie_weiss_temperature_K": -9.7, "model_keeps_the_order": false, "magnon_bandwidth_meV": null, "mean_spins_with_what_they_induce_μB": {"Co": 3.0}, "chief_couplings": [{"pair": "Co–Co", "distance_Å": 6.11, "neighbours": 2, "spins": "half opposed", "J_meV": -0.02}, {"pair": "Co–Co", "distance_Å": 6.66, "neighbours": 2, "spins": "half opposed", "J_meV": -0.17}, {"pair": "Co–Co", "distance_Å": 6.66, "neighbours": 2, "spins": "opposed", "J_meV": -0.11}, {"pair": "Co–Co", "distance_Å": 6.79, "neighbours": 2, "spins": "half opposed", "J_meV": -0.22}, {"pair": "Co–Co", "distance_Å": 7.46, "neighbours": 2, "spins": "opposed", "J_meV": -0.73}, {"pair": "Co–Co", "distance_Å": 9.38, "neighbours": 2, "spins": "half opposed", "J_meV": -0.01}]}, "structure": {"cell": {"a": 6.661, "b": 7.46, "c": 10.373, "beta": 112.95}, "sites": [["Cs", "2e", 0.1696, 0.25, 0.4054], ["Tl", "2e", 0.3109, 0.25, 0.972], ["Co", "2e", 0.6711, 0.25, 0.7888], ["Br", "2e", 0.8716, 0.25, 0.0401], ["Br", "2e", 0.8936, 0.25, 0.6546], ["Br", "4f", 0.4438, -0.012, 0.7311]], "relaxed_in": "r²SCAN+U+rVV10 (U = 2.3 eV on Co)", "starting_structure": "a calculated one from the Alexandria database"}, "ground_state": {"method": "r²SCAN+U+rVV10", "program": "dft", "energy_above_hull_meV_per_atom": 5, "magnetic_order": "antiferromagnetic"}, "notes_on_the_results": {"notes": ["They are fitted to E = −Σ J e·e over pairs of unit vectors, so a positive J favours parallel spins. There are 6 couplings, out to 9.4 Å, which take in those of longer bonds. The fit misses the energies by 0.00 meV per spin, where those energies span 2.1 meV per spin.", "All of one atom's couplings add up to: Co +1.69 meV. In such a sum each counts as positive where it favours this order. In the model, parallel spins lie 2.1 meV per spin above this order, with the structure held.", "Cooled in UppASD, the model ends in a spiral or canted state, 0.02 meV per spin below this order. That gain is 2.2% of the cooled state's energy. In that state the Co–Co pairs at 6.79 Å that are parallel in this order have a mean cosine of −0.05, and the Co–Co pairs at 6.79 Å that are opposed in this order have a mean cosine of −0.18.", "In a classical Monte Carlo (UppASD) the cooled state orders at 2.4 K, against 6.5 K in mean field. Since that state isn't the collinear order that was calculated, neither of its temperatures is given as a value."]}, "run_times": {"this_property": ["r²SCAN+U+rVV10 single point, 13 runs (28 atoms, 12 k-points, spin-polarised): 9 to 20 s each on 16 vCPUs, summing to 3.2 min.", "r²SCAN+U+rVV10 single point, 2 runs (14 atoms, 24 k-points, spin-polarised): 16 to 19 s each on 4 vCPUs (AMD EPYC).", "UppASD, classical Heisenberg Monte Carlo temperature scan with the model's ground state and spin waves (4 spins and 24 couplings per cell, supercells of some thousands of spins): 1.7 min on 16 vCPUs (AMD EPYC).", "Together these used 80 vCPU-minutes."]}}